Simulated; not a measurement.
{"formula": "La2YNi2", "space_group": "Cmmm", "property": "relaxed structure and formation energy", "method": {"name": "r²SCAN", "program": "dft", "known_error": "On alloys and other crystals with few anions or none in our tests, it missed measured formation enthalpies by 0.05 eV per atom and volumes by 1.5% on average. Its competing phases and elements may have used any of our builds. Put on one zero, their energies agreed within 0.13 meV per atom in nine of ten, but about one magnetic run in fifty ended in another state."}, "notes": ["A learned potential took the relaxation's first steps, and DFT finished it. No distortion of lower symmetry was looked for, except any that an order of spins or orbitals brings, so the crystal may be unstable against one.", "The hull is built from a list of measured and predicted phases of these elements, in the same method. Most of those were relaxed by a learned potential and then loosely by DFT, which in a few left the potential's cell as it was.", "In our tests the cohesive energies of 22 transition metals missed by 0.4 eV per atom on average, and a compound carries its elements' errors in proportion.", "The states at the Fermi level are averaged over about 0.1 eV.", "The formation energy is relative to double hcp La, hcp Y (ferromagnetic in r²SCAN, unlike the real metal; the moments lower that metal by about 40 meV per Y atom) and ferromagnetic fcc Ni.", "Our list of phases has no other structure of this formula, so none was compared."], "values": {"formation_energy_eV_per_atom": -0.198, "energy_above_hull_meV_per_atom": 78, "cohesive_energy_eV_per_atom": 4.46, "band_gap_eV": 0.0, "states_at_fermi_level_per_eV_per_atom": 0.66, "unenhanced_sommerfeld_coefficient_mJ_per_K2_per_mol_of_atoms": 1.56, "density_g_per_cm3": 6.43, "volume_Å3_per_atom": 24.99, "magnetic_order": "none", "dimensions_of_bonding": 3, "is_polar": false, "nearest_neighbours_Å": {"Ni–Ni": 2.59, "La–Ni": 2.89, "Y–Ni": 2.89}, "neighbours": {"La": "6 Ni (2 at 2.89 and 4 at 3.07 Å), 4 La (2 at 3.63 and 2 at 3.97 Å) and 4 Y at 3.65 Å", "Y": "2 Ni at 2.89 Å (180° apart) and 8 La at 3.65 Å", "Ni": "2 Ni at 2.59 Å (118° apart), 1 Y at 2.89 Å and 6 La (2 at 2.89 and 4 at 3.07 Å)"}, "shortest_distances_of_other_pairs_Å": {"Y–Y": 3.97}, "lowest_mixture_of_other_formulas": [{"formula": "La7Ni3", "space_group": "P6_3mc", "share_of_atoms": 0.5, "formation_energy_eV_per_atom": -0.2, "structure_is_from": "the Materials Project"}, {"formula": "YNi", "space_group": "Pnma", "share_of_atoms": 0.4, "formation_energy_eV_per_atom": -0.374, "structure_is_from": "the Materials Project"}, {"formula": "LaNi", "space_group": "Cmcm", "share_of_atoms": 0.1, "formation_energy_eV_per_atom": -0.264, "structure_is_from": "the Materials Project"}], "energy_above_that_mixture_meV_per_atom": 78}, "structure": {"cell": {"a": 4.431, "b": 14.219, "c": 3.966}, "sites": [["La", "4i", 0, 0.1487, 0], ["Y", "2c", 0.5, 0, 0.5], ["Ni", "4j", 0, 0.2969, 0.5]], "relaxed_in": "r²SCAN", "before_relaxation": {"source": "a calculated one from the Alexandria database", "space_group": "Cmmm", "cell": {"a": 4.43, "b": 14.404, "c": 3.935}, "sites": [["La", "4i", 0, 0.1484, 0], ["Y", "2c", 0.5, 0, 0.5], ["Ni", "4j", 0, 0.2998, 0.5]]}}, "notes_on_the_results": {"notes": ["No lower state came from starting with parallel spins."]}, "run_times": {"relaxation_and_ground_state": ["The learned potential PET-OMat, first guess at the structure, which DFT may not use (5 atoms): 9 s on 4 vCPUs (AMD EPYC).", "r²SCAN single point, 5 runs (5 atoms): from 10 s (280 k-points, light settings) to 16 s (756 k-points) on 4 vCPUs (AMD EPYC), summing to 68 s.", "r²SCAN relaxation (5 atoms, 320 k-points, 8 steps): 23 s on 4 vCPUs (AMD EPYC).", "r²SCAN single point with band energies (5 atoms, 336 k-points, bands at 302 k-points): 18 s on 4 vCPUs (AMD EPYC).", "Together these used 7.9 vCPU-minutes."]}}